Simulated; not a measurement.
{"step": "CH2C* → CH2* + C*", "face": "γ-TiAl(110)", "about": "Part of a network of reactions for the thermal atomic layer deposition of TiAl on itself. The slab was cut from the crystal at rev-vdW-DF2's lattice (a = 2.808, c = 4.064 Å), and is 8.4 Å thick, with its lowest 57% of atoms held and Al outermost. Its indices are those of the usual four-atom cell, whose a is √2 times that one. In rev-vdW-DF2 it had the lowest surface energy, by only 1 to 3%, of 8 endings of 5 low-index faces that aren't polar, each in its smallest cell, at chemical potentials midway between those of the film's equilibria with its two neighbouring solids. In rev-vdW-DF2's tests of this slab with Cl, CO and an adatom, a finer k-mesh than the energies' moved an energy of adsorption by up to 0.02 eV (1.3%), a wider cell (where the site was the same) by 0.02 eV (1.4%), and more held layers by 0.09 eV (6.0%), where the percentages are of those energies' mean size. The film is taken to be this form of the crystal, though it may grow in another, or be amorphous. The clean slab has no moment in rev-vdW-DF2, but r²SCAN+rVV10 has a magnetic state that is 5 meV an atom lower, which isn't used.", "method": "Plane-wave PAW DFT in our DFT code. rev-vdW-DF2 made the structures and vibrations, from starts that learned potentials proposed, and r²SCAN+rVV10, optB88-vdW and RPBE are single points on those structures. optB88-vdW is close kin to rev-vdW-DF2, so their agreement shows little, and RPBE has no dispersion, so it binds large fragments too weakly. A star marks what is adsorbed. Each fragment is alone in its cell on a clean face, where a film that grows is crowded and rough. Energies are electronic, with no zero-point energy unless they say so. The slab is Al48Ti36, with its lowest 48 atoms held, in a cell of 1.37 nm² by 22.5 Å, with a dipole correction. Its k-mesh is 2×2 shifted for structures and 3×3 for energies, which are extrapolated from a Gaussian smearing of 0.2 eV. Each energy had a search for lower electronic states. rev-vdW-DF2's also tested for a magnet, and the other methods have spin only where it found one. Wavenumbers are with the slab held still, so by the reduced mass the stretch of a bond to one of its atoms is too low, by up to about half where that atom is much the lighter. Reactants and products are each at their lowest found, and apart, from runs that aren't among those timed here. Atoms count as bonded within 1.22 times the sum of their covalent radii plus 0.1 Å, and hollows of different stacking aren't told apart.", "search": "The learned potential PET-MAD began 18 scans and 40 guesses with the bonds half made, and refined the lowest, which it also tried at 24 other places. Another learned potential climbed from 32 copies of the lowest tops. DFT tried 1 of the lowest paths, and a lower one may exist. Moves between sites and conformers are taken to be faster than the step. One calculator jumped between all these structures, which is the likely cause of any warning on its trajectory's energy.", "known_errors": ["Against 15 barriers of small molecules on Ru, Rh, Ir and NiAl, derived from measurements (three are those of functionals that match molecular beams, one of them RPBE), the mean absolute error was 0.41 eV (46% of the mean size) in rev-vdW-DF2, 0.50 (55%) in r²SCAN+rVV10, 0.35 (39%) in optB88-vdW and 0.16 (18%) in RPBE. On average rev-vdW-DF2 put the 7 from the gas 0.56 eV (77%) too low, the 5 splittings on the surface 0.29 eV (31%) too low and the 3 recombinations 0.28 eV (22%) too high. In rev-vdW-DF2, 29 differences between them of over 0.2 eV (0.87 on average) were 58% off, and 86% had the right sign. So rev-vdW-DF2 missed our pass mark (0.2 eV and 25%, with differences under 50% off and 85% right in sign). RPBE met it. Trends between faces are barely tested. No measured case had a halogen, a precursor or a large ligand, or was on Mo or a silicide.", "A random 162 steps were searched again on PET-MAD alone, about three times as hard and from another seed. In rev-vdW-DF2 its top was over 0.1 eV lower (about 14% of a typical barrier) in 24, and that much higher in 11. Only 10 of the lower ones were converged saddles that lead to the products, and those were at most 0.5 eV lower.", "As a test of the program alone, VASP made r²SCAN+rVV10 single points on the same structures for 1099 steps of smaller fragments without spin. Its barriers differed from our DFT code's by a mean 0.004 eV (0.6% of their mean size), and by at most 0.03."], "outcome": "The top is a saddle that was converged on DFT's forces, with a negative curvature along its mode. DFT relaxations from its two sides gave the structures before and after it. Those could stop at 0.05 eV/Å, so either may be a shelf and no true minimum.", "top_above_the_reactants_eV": {"rev-vdW-DF2": 1.35, "r²SCAN+rVV10": 1.34, "optB88-vdW": 1.32, "RPBE": 1.46, "range": "0.14 eV, 10% of their mean size (0.03 eV without RPBE)"}, "reaction_energy_eV": {"rev-vdW-DF2": -0.28, "r²SCAN+rVV10": -0.41, "optB88-vdW": -0.29, "RPBE": -0.06, "range": "0.35 eV, 135% of their mean size (0.13 eV without RPBE)", "signs": "agree"}, "rates": {"about": "By transition-state theory, at kT/h over the highest in free energy of the top and the two sides, with no tunnelling, diffusion or count of equivalent paths. Where two fragments meet, a constant is per site, and is to be multiplied by both coverages. The adsorbate's atoms vibrate harmonically on a rigid slab, with imaginary modes and those under 50 cm⁻¹ raised to that, which understates the entropy of what is loosely bound.", "°C": [200, 300, 400], "forward": {"rev-vdW-DF2_zero_point_change_to_the_top_eV": -0.07, "rev-vdW-DF2_prefactor_over_the_top_at_300_°C_per_s": "2.4e+12", "log10_rate_constant_per_s": {"rev-vdW-DF2": [-1.3, 1.1, 2.8], "r²SCAN+rVV10": [-1.2, 1.2, 2.9], "optB88-vdW": [-1.0, 1.4, 3.0], "RPBE": [-2.5, 0.1, 2.0], "range": [1.5, 1.3, 1.0], "range_without_RPBE": [0.3, 0.3, 0.2]}}, "backward": {"rev-vdW-DF2_zero_point_change_to_the_top_eV": -0.01, "rev-vdW-DF2_prefactor_over_the_top_at_300_°C_per_s": "9.0e+12", "log10_rate_constant_per_s": {"rev-vdW-DF2": [-4.3, -1.3, 0.9], "r²SCAN+rVV10": [-5.6, -2.3, 0.0], "optB88-vdW": [-4.1, -1.1, 1.0], "RPBE": [-3.1, -0.3, 1.7], "range": [2.5, 2.0, 1.7], "range_without_RPBE": [1.5, 1.2, 1.0]}}}, "in_rev-vdW-DF2": {"apart": {"CH2C*": "C to 2 Al and 2 Ti; C to 1 Al", "CH2*": "C to 2 Al and 2 Ti; H to 1 Ti", "C*": "C to 2 Al and 2 Ti"}, "along_the_path": {"before": {"eV_against_the_top_on_the_structures_mesh": -1.13, "parting_C1–C2_Å": 1.41, "bonded": "C to 2 Al and 2 Ti; C to 1 Ti"}, "top": {"eV_against_the_top_on_the_structures_mesh": 0.0, "parting_C1–C2_Å": 2.21, "bonded": "C to 2 Al and 2 Ti; C to 2 Al"}, "after": {"eV_against_the_top_on_the_structures_mesh": -1.21, "parting_C1–C2_Å": 3.17, "bonded": "C to 2 Al and 2 Ti; C to 2 Al"}}, "at_the_top": {"bonds_to_the_slab_Å": {"C1–Ti(s)": [2.0, 2.01], "C1–Al(s)": [2.03, 2.06], "C2–Al(s)": [2.0, 2.17]}, "own_bonds_Å": {"C2–H3": 1.12, "C2–H4": 1.09}, "bader_charge_e": -2.94, "bader_charges_e": {"C1": -1.89, "C2": -1.09, "H3": -0.01, "H4": 0.05}, "work_function_eV": {"clean": 4.29, "with_it": 4.15}, "d_band_centre_of_the_bonded_atoms_when_clean_eV": 1.13, "largest_move_of_a_slab_atom_Å": 0.2, "wavenumbers_cm-1": "373i 290 327 440 478 513 565 613 825 1313 2784 3052", "structure_Å": "C1 0.00 0.00 0.10; C2 -1.25 -1.47 1.18; H3 -1.99 -0.94 1.84; H4 -0.38 -1.66 1.80; Ti(s) -0.07 -1.47 -1.25; Ti(s) -0.02 1.48 -1.26; Al(s) 2.03 -0.02 0.10; Al(s) -2.05 0.19 0.05; Al(s) -2.09 -2.92 0.09"}}, "run_times": ["a search for a fragment's poses with the learned potential PET-MAD (88 atoms): 255 s on 16 vCPUs (Intel Xeon).", "a search for a step's saddles with the learned potential PET-MAD (88 atoms): 1,683 s on 16 vCPUs (Intel Xeon).", "rev-vdW-DF2 search for a saddle and its ends in our DFT code, with the learned potential PET-MAD choosing the steps (88 atoms): 379 s on 16 vCPUs (AMD EPYC).", "rev-vdW-DF2 relaxation of a slab in our DFT code (84 atoms): 24 s on 16 vCPUs (AMD EPYC).", "rev-vdW-DF2 single point on a slab in our DFT code, with a search for lower electronic states, 3 runs (84 to 88 atoms): 16 to 782 s each on 16 vCPUs (AMD EPYC, Intel Xeon).", "r²SCAN+rVV10 single point on a slab in our DFT code, with a search for lower electronic states, 2 runs (84 to 88 atoms): 80 to 220 s each on 16 vCPUs (AMD EPYC).", "optB88-vdW single point on a slab in our DFT code, with a search for lower electronic states, 2 runs (84 to 88 atoms): 35 to 121 s each on 16 vCPUs (AMD EPYC, Intel Xeon).", "RPBE single point on a slab in our DFT code, with a search for lower electronic states, 2 runs (84 to 88 atoms): 23 to 24 s each on 16 vCPUs (AMD EPYC).", "searches for saddles and their ends with a learned potential, and not DFT (88 atoms): 6 s on one shared H100.", "rev-vdW-DF2 force constants of an adsorbate by finite differences in our DFT code (88 atoms): 415 s on 16 vCPUs (Intel Xeon)."]}